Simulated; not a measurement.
{"formula": "HgCdTe2", "space_group": "Cm", "property": "orbital make-up of the electronic states", "method": {"name": "r²SCAN+rVV10, with Löwdin's projections of the states", "program": "our DFT code", "known_error": "In our tests on 61 crystals, our DFT code and VASP agreed within 0.05 eV on a centre and 1 point on a share nine times in ten, but another choice of orbitals often changes a share by 10 to 60% of itself, and typically moves a centre by 0.1 eV, or by 0.3 for an early metal's d and 0.7 for a metal's p."}, "notes": ["Our DFT code projects the states on free atoms' orbitals, made orthogonal by Löwdin's method, and our own script averages over energy, so counts and shares are approximate.", "A shell's centre is the mean energy of the middle 80% of its filled states, over all its element's atoms, and its marks are the means around their 10% and 90% points. Its count includes its share of the bonds, so a formally empty shell has one too.", "In our tests against measurement (in arXiv:1505.05245 and arXiv:2007.11150), r²SCAN put the d states of Zn and Cd 1.6 to 3.2 eV too high.", "Energies are from the valence-band top, and states are counted down to −17 eV. A shell may have gaps between its marks, so its centre is a mean and needn't be a level. Weight in a distant band can pull a mark far out, and the centre too.", "The shares of the highest filled and the lowest empty state are means over any states that are degenerate with them. Those within 0.3 eV can differ, since a flatter band nearby can outweigh that state.", "These states are calculated without spin–orbit coupling, which would split Hg 5d and Te 5p, and could mix or swap the make-up of the band edges.", "The remaining notes are on the crystal's structure and ground state.", "The ground state's two gaps alone don't show whether spin–orbit coupling has inverted the bands.", "With spin–orbit coupling a gap in r²SCAN+rVV10 is usually too narrow, unless the bands are inverted, so it needn't be nearer the real one than the gap without."], "caution": "Some of these results are doubtful; see the notes after them.", "structure": {"cell": {"a": 17.09, "b": 4.605, "c": 7.965, "beta": 117.7}, "sites": [["Hg", "2a", 0, 0, 0], ["Hg", "2a", 0.25, 0, 0.5845], ["Cd", "2a", 0.4999, 0, 0.4989], ["Cd", "2a", 0.7499, 0, 0.0842], ["Te", "2a", 0.1871, 0, 0.1875], ["Te", "2a", 0.437, 0, 0.77], ["Te", "2a", 0.6866, 0, 0.688], ["Te", "2a", 0.9367, 0, 0.271]], "relaxed_in": "r²SCAN+rVV10", "starting_structure": "a calculated one from the Alexandria database"}, "values": {"filled_shells": {"Hg 5d": {"electrons_per_atom": 10.0, "centre_eV": -6.85, "lower_mark_eV": -7.1, "upper_mark_eV": -6.2}, "Cd 4d": {"electrons_per_atom": 10.0, "centre_eV": -8.55, "lower_mark_eV": -8.7, "upper_mark_eV": -8.4}, "Te 5s": {"electrons_per_atom": 1.9, "centre_eV": -11.12, "lower_mark_eV": -11.6, "upper_mark_eV": -7.2}, "Te 5p": {"electrons_per_atom": 5.0, "centre_eV": -2.23, "lower_mark_eV": -5.3, "upper_mark_eV": -0.8}}, "shares_within_0.3_eV_of_the_valence_band_top_percent": {"Te 5p": 90, "Hg 5d": 5, "Cd 4d": 2, "the rest": 3}, "shares_within_0.3_eV_of_the_conduction_band_bottom_percent": {"Te 5s": 21, "Te 5p": 20, "Hg 5d": 1, "the rest": 58}, "shares_of_the_highest_filled_state_percent": {"Te 5p": 91, "Hg 5d": 5, "Cd 4d": 2, "the rest": 2}, "shares_of_the_lowest_empty_state_percent": {"Te 5s": 26, "Te 5p": 6, "the rest": 67}}, "ground_state": {"method": "r²SCAN+rVV10", "program": "our DFT code", "energy_above_hull_meV_per_atom": 9, "magnetic_order": "none"}, "notes_on_the_results": {"notes": ["At the conduction-band bottom the band is so light that few k-points lie near it, so the shares within 0.3 eV of it may be off by 10 points.", "The rest of the states lies in shells that aren't named, such as most elements' outer s, or in no orbital, as between the atoms. At the conduction-band bottom it is so large that the named shells are a poor description. Most metals' empty p shells aren't projected on, so their neighbours' counts and shares take in part of that weight.", "The remaining notes are on the crystal's structure and ground state.", "Another structure of this formula, one from the Materials Project in space group R3m, lies 5 meV per atom below the crystal.", "In r²SCAN+rVV10, a gap as narrow as this crystal's is often half the real one, or less."]}, "run_times": {"this_property": ["Our DFT code, r²SCAN+rVV10 single point with density of states (8 atoms, 196 k-points, 1,352-point k-mesh for the density of states): 83 s on 16 vCPUs (AMD EPYC)."]}}